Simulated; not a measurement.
{"material": "P6/mmm CoSn(10-10) on P6₃/mmc CrSb(0001)", "family": "joints between two conductors", "design": {"substrate": "CrSb", "film": "CoSn", "fit": 1}, "method": "One abrupt interface between two stoichiometric slabs in vacuum, at 0 K, with the film strained to the substrate. Indices are on the axes of each space group's standard setting. Each crystal was relaxed beforehand in r²SCAN+rVV10 in VASP. The learned potential PET-MAD ranked its faces and endings, and with D3 chose the arrangement, and but for magnetic metals and some other magnets set the film's thinning and inner displacements and each slab's far face, which DFT holds as they are. r²SCAN+rVV10 in our DFT code (PAW, 480 eV, dipole correction) relaxed up to 6 Å on each side of the interface, and the same atoms of each slab alone, for up to three pairs of endings. The values are those of the pair with the highest work of separation less the cost of its two cuts, which is the potential's less what the bare slabs gain in DFT.", "check_against_measurements": {"summary": "The works were compared with published values for 30 pairs. The 6 pairs of solid elements, whose values rest on estimated surface energies, were 0.27 J/m² off (root mean square), but the 24 of a metal on a carbide, nitride or boride, mostly measured as liquid drops and then raised by 28% (the median by which the solid metals' calculated surface energies exceed their liquids' measured surface tensions), were 1.3 J/m² too high on average, and their differences hardly beat predicting none (1.15 against 1.26 J/m²). The work functions of 41 faces, nearly all of elements, were 0.31 eV off, and 0.11 eV too low on average. Works between other compounds, and the distance, are unchecked. About a fifth of the library was added after this comparison: most of its magnets, ordered alloys and semimetals, every crystal of over 24 atoms, and those with Pr, Nd or a noble gas.", "properties": {"work of separation": {"bar": "missed, with an error in a change of 1.18 J/m², against a bar of 0.45 and 1.44 for predicting no change", "least_change_taken_as_resolved": "1.45 J/m²"}, "contact potential": {"bar": "missed, with an error in a change of 0.41 eV, against a bar of 0.30 and 0.82 for predicting no change", "least_change_taken_as_resolved": "0.45 eV"}}}, "warnings": ["r²SCAN often makes a magnetic metal's moments too large, as it may CrSb's.", "CoSn is taken to have no magnetic order, and so has no spin here, whether or not r²SCAN would give it a moment.", "Nothing tests how far the two crystals would react in time, or whether this interface could be grown. Other faces, endings or oxygen contents can give very different values."], "caution": "Some of these results are doubtful; see the notes after them.", "substrate": {"formula": "CrSb", "space_group": "P6_3/mmc", "lattice_lengths_A": [4.161, 4.161, 5.501], "face": "(0001)", "cells_in_the_ending": 1, "outer_planes_before_relaxing": "Cr, Sb at 1.4 Å, Cr at 2.8 Å", "on_the_relaxed_bare_face": "each element's outermost atom lies at a depth of 0.0 Å for Cr and 1.3 Å for Sb", "space_group_note": "The group is that without the spins. The cell was relaxed in a magnetic order of lower symmetry.", "bare_work_function_eV": 3.47}, "film": {"formula": "CoSn", "space_group": "P6/mmm", "lattice_lengths_A": [5.231, 5.231, 4.174], "face": "(10-10)", "cells_in_the_ending": 1, "outer_planes_before_relaxing": "CoSn, Sn at 1.5 Å, Co₂ at 2.3 Å", "on_the_relaxed_bare_face": "each element's outermost atom lies at a depth of 0.0 Å for Co and 0.0 Å for Sn", "note": "The lattice lengths are the unstrained crystal's, and the bare levels the strained film's.", "bare_work_function_eV": 4.34}, "fit": "4 cells of CoSn(10-10) on 6 of CrSb(0001), with [0001] along [11-20], in 90.0 Å² and 132 atoms; the film is strained by +3.3% and −0.3% in the plane and −0.9% along its normal", "values": {"work_of_separation_J_per_m2": 2.74, "shortest_distance_across_A": 2.48, "contact_potential_eV": 0.87}, "standard_errors": {}, "definitions": {"work_of_separation_J_per_m2": "The energy to part the interface into two relaxed slabs, with the film still strained.", "shortest_distance_across_A": "The shortest distance between an atom of the substrate and one of the film.", "contact_potential_eV": "The film's work function less the substrate's, on the bare faces that join."}, "search": ["the learned potential PET-MAD, with D3's dispersion, relaxed 32 placings of 4 pairs of endings, and has a work of separation of 4.26 J/m² for this one", "CrSb ends, before relaxing and in one cell of its face, in Cr, Sb at 1.4 Å, Cr at 2.8 Å", "CoSn ends, before relaxing and in one cell of its face, in CoSn, Sn at 1.5 Å, Co₂ at 2.3 Å", "the potential has no spin, and was given V in place of Cr", "in the search, magnetic CrSb kept its bulk's structure throughout"], "other_endings": ["1 more pair of endings gave no result in DFT"], "bonding": "shortest distance across 2.48 Å (Co–Cr, the film's atom first); contacts within 1.17 times their covalent radii and 0.7 Å of both atoms' shortest: Co–Cr 13.3 per nm² at 2.48–2.85 Å, Co–Sb 4.4 per nm² at 2.54–2.56 Å, Sn–Cr 15.6 per nm² at 2.65–3.08 Å", "magnetism": ["bulk CrSb is antiferromagnetic, with 3.4 µB on Cr, which came lowest from 6 collinear starts in VASP's r²SCAN before it was relaxed, by 107 meV for each magnetic atom; longer and non-collinear orders weren't tried, and the real crystal's may differ", "in our DFT code's spheres, which differ from VASP's, its magnetic atoms nearest the interface have 3.2 µB on Cr, against 3.9 µB on Cr at the bare face; inside the slab they have 3.2 µB on Cr", "CrSb's cells are counted as magnetic ones, and its slab's moments needn't cancel", "with spins started as in the bulk, the joined cell has 20.0 µB, and its parts 24.2"], "moments_of_the_structures_atoms_bohr_magnetons": [-0.29, 3.17, 0.03, -3.25, -0.01, 3.21, -0.0, -3.13, 0.02, 3.18, -0.28, 3.17, 0.03, -3.25, -0.01, 3.2, -0.01, -3.17, -0.0, 3.16, -0.28, 3.17, 0.03, -3.25, -0.01, 3.2, 0.0, -3.08, 0.01, 3.15, -0.29, 3.17, 0.03, -3.25, -0.01, 3.21, -0.0, -3.12, 0.02, 3.17, -0.28, 3.17, 0.03, -3.25, -0.01, 3.2, -0.01, -3.17, -0.0, 3.16, -0.28, 3.17, 0.03, -3.25, -0.01, 3.2, 0.0, -3.08, 0.01, 3.15, -0.01, 1.02, -1.3, 0.01, -1.12, 0.02, 0.01, -0.41, 0.33, 0.01, -1.26, -0.02, -0.02, 1.25, 1.47, -0.03, 1.18, -0.05, 0.05, -1.3, 1.0, 0.01, -1.14, -0.0, 0.01, -0.24, -0.05, -0.01, 1.24, 0.0, -0.01, -1.16, 0.95, -0.01, 1.05, -0.04, -0.01, 1.02, -1.29, 0.01, -1.12, 0.02, 0.01, -0.43, 0.33, 0.01, -1.27, -0.02, -0.02, 1.25, 1.46, -0.03, 1.19, -0.05, 0.05, -1.3, 1.0, 0.01, -1.15, -0.0, 0.01, -0.25, -0.04, -0.01, 1.25, 0.0, -0.01, -1.16, 0.95, -0.01, 1.05, -0.04], "structure": {"cell_A": [[4.161, 0.0, 0.0], [0.0, 21.621, 0.0], [0.0, 0.0, 40.32]], "symbols": "Sb Cr Sb Cr Sb Cr Sb Cr Sb Cr Sb Cr Sb Cr Sb Cr Sb Cr Sb Cr Sb Cr Sb Cr Sb Cr Sb Cr Sb Cr Sb Cr Sb Cr Sb Cr Sb Cr Sb Cr Sb Cr Sb Cr Sb Cr Sb Cr Sb Cr Sb Cr Sb Cr Sb Cr Sb Cr Sb Cr Sn Co Co Sn Co Sn Sn Co Co Sn Co Sn Sn Co Co Sn Co Sn Sn Co Co Sn Co Sn Sn Co Co Sn Co Sn Sn Co Co Sn Co Sn Sn Co Co Sn Co Sn Sn Co Co Sn Co Sn Sn Co Co Sn Co Sn Sn Co Co Sn Co Sn Sn Co Co Sn Co Sn Sn Co Co Sn Co Sn", "substrate_atoms": 60, "positions_from_the_learned_potential_A": [[2.08, 1.2, 7.35], [0.0, 0.0, 8.73], [-0.0, 2.4, 10.1], [0.0, 0.0, 11.48], [2.08, 1.2, 12.86], [0.0, 0.0, 14.23], [-0.0, 2.4, 15.61], [0.0, 0.0, 16.98], [2.08, 1.2, 18.36], [0.0, 0.0, 19.73], [4.16, 4.8, 7.35], [2.08, 3.6, 8.73], [2.08, 6.01, 10.1], [2.08, 3.6, 11.48], [4.16, 4.8, 12.86], [2.08, 3.6, 14.23], [2.08, 6.01, 15.61], [2.08, 3.6, 16.98], [4.16, 4.8, 18.36], [2.08, 3.6, 19.73], [2.08, 8.41, 7.35], [-0.0, 7.21, 8.73], [-0.0, 9.61, 10.1], [-0.0, 7.21, 11.48], [2.08, 8.41, 12.86], [-0.0, 7.21, 14.23], [-0.0, 9.61, 15.61], [-0.0, 7.21, 16.98], [2.08, 8.41, 18.36], [-0.0, 7.21, 19.73], [-0.0, 12.01, 7.35], [2.08, 10.81, 8.73], [2.08, 13.21, 10.1], [2.08, 10.81, 11.48], [-0.0, 12.01, 12.86], [2.08, 10.81, 14.23], [2.08, 13.21, 15.61], [2.08, 10.81, 16.98], [-0.0, 12.01, 18.36], [2.08, 10.81, 19.73], [2.08, 15.62, 7.35], [-0.0, 14.41, 8.73], [-0.0, 16.82, 10.1], [-0.0, 14.41, 11.48], [2.08, 15.62, 12.86], [-0.0, 14.41, 14.23], [-0.0, 16.82, 15.61], [-0.0, 14.41, 16.98], [2.08, 15.62, 18.36], [-0.0, 14.41, 19.73], [4.16, 19.22, 7.35], [2.08, 18.02, 8.73], [2.08, 20.42, 10.1], [2.08, 18.02, 11.48], [4.16, 19.22, 12.86], [2.08, 18.02, 14.23], [2.08, 20.42, 15.61], [2.08, 18.02, 16.98], [4.16, 19.22, 18.36], [2.08, 18.02, 19.73], [1.03, 15.62, 32.97], [3.12, 14.35, 32.09], [3.12, 11.48, 32.09], [1.04, 12.92, 31.65], [3.12, 12.92, 30.03], [3.12, 10.22, 29.93], [1.04, 12.92, 28.52], [3.12, 11.57, 27.75], [3.12, 14.27, 27.75], [1.04, 10.22, 27.02], [3.17, 10.34, 25.51], [3.21, 12.94, 25.43], [1.23, 15.47, 23.95], [3.46, 14.37, 22.81], [3.3, 11.67, 23.18], [1.43, 13.02, 21.99], [3.54, 12.32, 20.73], [3.76, 16.5, 21.17], [1.03, 10.22, 32.97], [3.12, 8.95, 32.09], [3.12, 6.08, 32.09], [1.04, 7.51, 31.65], [3.12, 7.52, 30.03], [3.12, 4.81, 29.93], [1.04, 7.51, 28.52], [3.12, 6.16, 27.75], [3.12, 8.87, 27.75], [1.04, 4.81, 27.02], [3.02, 4.65, 25.47], [3.07, 7.57, 25.61], [1.13, 10.46, 24.03], [3.06, 8.92, 23.41], [2.99, 6.22, 23.54], [0.91, 7.53, 22.9], [2.07, 8.3, 20.77], [4.08, 9.82, 21.24], [1.03, 4.81, 32.97], [3.12, 3.54, 32.09], [3.12, 0.67, 32.09], [1.04, 2.11, 31.65], [3.12, 2.11, 30.03], [3.12, 21.03, 29.93], [1.04, 2.11, 28.52], [3.12, 0.76, 27.75], [3.12, 3.46, 27.75], [1.04, 21.03, 27.02], [3.07, 21.15, 25.51], [3.03, 2.12, 25.43], [0.84, 4.66, 23.95], [2.77, 3.57, 22.78], [2.93, 0.86, 23.18], [0.64, 2.21, 21.99], [2.69, 1.51, 20.73], [2.47, 5.7, 21.16], [1.03, 21.03, 32.97], [3.12, 19.76, 32.09], [3.12, 16.89, 32.09], [1.04, 18.32, 31.65], [3.12, 18.33, 30.03], [3.12, 15.62, 29.93], [1.04, 18.32, 28.52], [3.12, 16.97, 27.75], [3.12, 19.68, 27.75], [1.04, 15.62, 27.02], [3.22, 15.46, 25.47], [3.17, 18.39, 25.61], [0.94, 21.27, 24.03], [3.18, 19.72, 23.41], [3.25, 17.03, 23.55], [1.16, 18.34, 22.9], [0.01, 19.11, 20.77], [2.16, 20.63, 21.24]], "relaxed_positions_A": [[2.08, 1.2, 7.35], [0.0, 0.0, 8.73], [0.0, 2.4, 10.1], [0.0, 0.0, 11.48], [2.08, 1.2, 12.86], [0.0, 0.0, 14.23], [0.05, 2.41, 15.61], [0.11, 0.01, 17.0], [2.26, 1.21, 18.34], [0.23, 0.05, 19.76], [4.16, 4.8, 7.35], [2.08, 3.6, 8.73], [2.08, 6.01, 10.1], [2.08, 3.6, 11.48], [4.16, 4.8, 12.86], [2.08, 3.6, 14.23], [2.1, 6.0, 15.62], [2.17, 3.61, 17.0], [4.28, 4.81, 18.41], [2.24, 3.55, 19.72], [2.08, 8.41, 7.35], [0.0, 7.21, 8.73], [0.0, 9.61, 10.1], [0.0, 7.21, 11.48], [2.08, 8.41, 12.86], [0.0, 7.21, 14.23], [-0.04, 9.6, 15.61], [0.03, 7.21, 16.99], [2.11, 8.44, 18.32], [0.07, 7.26, 19.66], [0.0, 12.01, 7.35], [2.08, 10.81, 8.73], [2.08, 13.21, 10.1], [2.08, 10.81, 11.48], [0.0, 12.01, 12.86], [2.08, 10.81, 14.23], [2.03, 13.22, 15.61], [1.97, 10.82, 17.0], [-0.18, 12.03, 18.34], [1.85, 10.87, 19.76], [2.08, 15.62, 7.35], [0.0, 14.41, 8.73], [0.0, 16.82, 10.1], [0.0, 14.41, 11.48], [2.08, 15.62, 12.86], [0.0, 14.41, 14.23], [-0.02, 16.82, 15.61], [-0.09, 14.43, 17.0], [1.96, 15.62, 18.41], [-0.16, 14.36, 19.73], [4.16, 19.22, 7.35], [2.08, 18.02, 8.73], [2.08, 20.42, 10.1], [2.08, 18.02, 11.48], [4.16, 19.22, 12.86], [2.08, 18.02, 14.23], [2.12, 20.41, 15.6], [2.06, 18.01, 16.99], [4.13, 19.24, 18.32], [2.01, 18.07, 19.66], [1.04, 15.67, 33.05], [3.12, 14.4, 32.17], [3.12, 11.53, 32.17], [1.04, 12.96, 31.73], [3.12, 12.97, 30.11], [3.12, 10.26, 30.01], [1.04, 12.97, 28.6], [3.12, 11.61, 27.83], [3.12, 14.32, 27.84], [1.04, 10.26, 27.1], [3.14, 10.34, 25.55], [3.18, 12.98, 25.56], [1.27, 15.41, 23.96], [3.49, 14.4, 22.8], [3.28, 11.79, 23.14], [1.57, 13.23, 21.71], [3.73, 12.15, 20.88], [3.75, 16.57, 21.17], [1.04, 10.26, 33.05], [3.12, 8.99, 32.17], [3.12, 6.12, 32.17], [1.04, 7.56, 31.73], [3.12, 7.56, 30.11], [3.12, 4.86, 30.01], [1.04, 7.56, 28.6], [3.12, 6.21, 27.83], [3.12, 8.91, 27.84], [1.04, 4.86, 27.1], [3.02, 4.74, 25.55], [3.04, 7.58, 25.73], [1.1, 10.62, 24.03], [3.07, 9.03, 23.6], [2.97, 6.2, 23.68], [0.9, 7.56, 23.03], [2.0, 8.26, 20.86], [3.99, 9.69, 21.2], [1.04, 4.86, 33.05], [3.12, 3.59, 32.17], [3.12, 0.72, 32.17], [1.04, 2.15, 31.73], [3.12, 2.16, 30.11], [3.12, 21.07, 30.01], [1.04, 2.16, 28.6], [3.12, 0.8, 27.83], [3.12, 3.51, 27.84], [1.04, 21.07, 27.1], [3.1, 21.16, 25.55], [3.06, 2.17, 25.56], [0.81, 4.6, 23.96], [2.74, 3.59, 22.8], [2.96, 0.98, 23.14], [0.5, 2.43, 21.71], [2.51, 1.34, 20.88], [2.49, 5.76, 21.16], [1.04, 21.07, 33.05], [3.12, 19.81, 32.17], [3.12, 16.93, 32.17], [1.04, 18.37, 31.73], [3.12, 18.37, 30.11], [3.12, 15.67, 30.01], [1.04, 18.37, 28.6], [3.12, 17.02, 27.83], [3.12, 19.72, 27.84], [1.04, 15.67, 27.1], [3.22, 15.55, 25.56], [3.19, 18.39, 25.73], [0.98, 21.44, 24.03], [3.17, 19.84, 23.61], [3.27, 17.01, 23.68], [1.18, 18.37, 23.03], [0.08, 19.07, 20.85], [2.25, 20.5, 21.2]], "largest_force_eV_per_A": 0.071}, "notes_on_the_results": {"warnings": ["The joined cell has rearranged, moving an atom of Co in CoSn by 1.3 Å, and another search could end elsewhere."]}, "run_times": ["structure search with the learned potential PET-MAD and D3 (132 atoms): 460 s on 16 vCPUs (AMD EPYC).", "r²SCAN+rVV10 relaxation of a slab in our DFT code, 2 runs (132 atoms): 3,247 to 3,857 s each on 60 vCPUs (Intel Xeon).", "r²SCAN+rVV10 single point of a slab in our DFT code (132 atoms): 2,050 s on 60 vCPUs (Intel Xeon).", "r²SCAN+rVV10 relaxation of a slab in our DFT code, 3 runs (60 to 72 atoms): 106 to 1,002 s each on 16 vCPUs (AMD EPYC, Intel Xeon).", "r²SCAN+rVV10 single point of a slab in our DFT code, 3 runs (60 to 72 atoms): 83 to 229 s each on 16 vCPUs (AMD EPYC, Intel Xeon).", "r²SCAN+rVV10 relaxation of a slab in our DFT code, with no result: 12,764 s on 60 vCPUs (Intel Xeon).", "r²SCAN+rVV10 relaxation of a slab in our DFT code, with no result as it stopped with an error, 6 runs: 905 to 1,719 s each on 16 vCPUs (AMD EPYC, Intel Xeon)."]}